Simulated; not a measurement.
{"formula": "AlSiAsSe", "space_group": "P3m1", "property": "refractive index and optical absorption", "method": {"name": "r²SCAN+rVV10 by independent particles, moved to HSE06's gap, without excitons, local fields, phonons or spin–orbit coupling", "program": "dft", "known_error": "In our tests on 54 crystals with direct gaps over 1.2 eV, it missed the refractive index measured below the gap by 3% on average, while Abbe numbers were about a quarter too high, and absorption near the edge was often only half the measured."}, "notes": ["Local fields would lower the index and the absorption most for light polarised perpendicular to its layers. In our tests on four layered semiconductors, that index less the one within the layers was 0.2 to 0.6 too high, so a large birefringence may be half the real one, and a small one many times too small or of the wrong sign.", "The onsets share the error of HSE06's gap. In our tests on 150 semiconductors to which it gave 1 to 4 eV, HSE06 missed the measured gap by 0.3 eV on average, and was up to about 1 eV too narrow in ionic ones.", "The remaining notes are on the crystal's structure and ground state.", "The gap in r²SCAN+rVV10 is typically 20 to 30% too narrow, by our tests."], "values": {"refractive_index_at_long_wavelengths": 2.8, "electronic_permittivity": 7.83, "refractive_index_at_589_nm": 3.09, "refractive_index_at_589_nm_by_polarisation": {"across c": 3.18, "along c": 2.9}, "birefringence_at_long_wavelengths": 0.25, "birefringence_at_589_nm": 0.277, "abbe_number": null, "onset_of_direct_absorption_at_1_per_μm_eV": 2.52, "onset_above_band_gap_eV": 1.02, "onset_of_direct_absorption_at_10_per_μm_eV": 2.95, "direct_absorption_at_589_nm_per_μm": 0, "efficiency_of_an_ideal_solar_cell_0.5_μm_thick_by_direct_absorption_percent": 7.2}, "structure": {"cell": {"a": 3.718, "c": 8.024}, "sites": [["Al", "1a", 0, 0, 0], ["Si", "1a", 0, 0, 0.3026], ["As", "1b", "1/3", "2/3", 0.4363], ["Se", "1c", "2/3", "1/3", 0.8591]], "relaxed_in": "r²SCAN+rVV10", "starting_structure": "a calculated one from the Alexandria database"}, "ground_state": {"method": "r²SCAN+rVV10", "program": "dft", "energy_above_hull_meV_per_atom": 90, "magnetic_order": "none"}, "notes_on_the_results": {"notes": ["Every transition is moved up by 0.35 eV, which makes the least direct gap 2.25 eV, as in HSE06. The band gap in HSE06 is 1.51 eV, and without phonons nothing is absorbed between the two.", "The transition across r²SCAN+rVV10's least direct gap, at A, is allowed: its Kane energy 2|p|²/m is 1.46 eV, as a mean over polarisations (0.00 across c and 4.4 along c).", "The polarisations' onsets lie close together: their spread, from where one reaches 1 per μm to where all do, is 0.08 eV.", "Up to 9 eV, the mean ε₂, smoothed by 0.1 eV, has peaks of 16 at 5.4 eV and 12 at 6.3 eV.", "The mean index rises by 0.3880 from 656 to 486 nm, for an Abbe number of 5.4, which doesn't count, since the crystal absorbs at or near those wavelengths.", "Sunlight (AM1.5G) offers 28.7 mA/cm² above the band gap of 1.51 eV, of which a film 500 nm thick on a mirror, with no reflection at its front, absorbs 6.6 by direct transitions. With only the radiative loss of a perfect absorber with that gap, a film's efficiency would be 7.2%. With so indirect a gap a real film also absorbs with a phonon's help, as silicon does, and could be far more efficient."]}, "run_times": {"this_property": ["HSE06 single point with band energies, 2 runs (4 atoms, 196 k-points): 12 s (bands at 1 k-point) and 17 s (bands at 2 k-points) on 16 vCPUs (AMD EPYC).", "r²SCAN+rVV10 single point with independent-particle optics (4 atoms, 243 k-points, 38 bands, k·p interpolation between the k-points): 16 s on 4 vCPUs (AMD EPYC).", "r²SCAN+rVV10 single point with independent-particle optics (4 atoms, 243 k-points, 1 k-point for the optics, 8 empty bands): 12 s on 4 vCPUs (AMD EPYC).", "Together these used 9.6 vCPU-minutes."]}}